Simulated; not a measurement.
{"formula": "Ca2Pd5Au5", "space_group": "Pmmm", "property": "orbital make-up of the electronic states", "method": {"name": "r²SCAN, with Löwdin's projections of the states", "program": "our DFT code", "known_error": "In our tests on 61 crystals, our DFT code and VASP agreed within 0.05 eV on a centre and 1 point on a share nine times in ten, but another choice of orbitals often changes a share by 10 to 60% of itself, and typically moves a centre by 0.1 eV, or by 0.3 for an early metal's d and 0.7 for a metal's p."}, "notes": ["Our DFT code projects the states on free atoms' orbitals, made orthogonal by Löwdin's method, and our own script averages over energy, so counts and shares are approximate.", "A shell's centre is the mean energy of the middle 80% of its filled states, over all its element's atoms, and its marks are the means around their 10% and 90% points. Its count includes its share of the bonds, so a formally empty shell has one too.", "Energies are from the Fermi level, and states are counted down to −12 eV. A shell may have gaps between its marks, so its centre is a mean and needn't be a level. Weight in a distant band can pull a mark far out, and the centre too.", "Densities of states are of both spins, and are converged to about 5%, except beside narrow peaks and in dips. Those at the Fermi level are averaged over about 0.1 eV, so beside a steep edge they take in its tail.", "The rest of the states lies in shells that aren't named, such as most elements' outer s, or in no orbital, as between the atoms. Most metals' empty p shells aren't projected on, so their neighbours' counts and shares take in part of that weight.", "The empty d shell of Ca is projected on for the shares, and not for the counts.", "The d shell of Ca is wide enough to take in part of the neighbours' states, so its weight at the Fermi level can be too high.", "These states are calculated without spin–orbit coupling, which would split Au 5d."], "values": {"filled_shells": {"Pd 4d": {"electrons_per_atom": 9.5, "centre_eV": -2.3, "lower_mark_eV": -4.8, "upper_mark_eV": -0.8}, "Au 5d": {"electrons_per_atom": 9.8, "centre_eV": -4.31, "lower_mark_eV": -5.7, "upper_mark_eV": -2.1}}, "states_at_the_fermi_level_per_eV_per_atom": 0.34, "mean_states_per_eV_per_atom_in_ranges_from_the_fermi_level": {"−1.5 to 0 eV": 1.05, "−0.3 to 0 eV": 0.48, "0 to 0.3 eV": 0.32, "0 to 1.5 eV": 0.31}, "shares_at_the_fermi_level_percent": {"Pd 4d": 55, "Au 5d": 10, "Ca 3d": 4, "the rest": 30}, "states_at_the_fermi_level_per_eV_per_atom_of_its_element": {"Ca 3d": 0.087, "Pd 4d": 0.45, "Au 5d": 0.08}}, "structure": {"cell": {"a": 4.514, "b": 5.418, "c": 9.44}, "sites": [["Ca", "1a", 0, 0, 0], ["Ca", "1g", 0, 0.5, 0.5], ["Pd", "1d", 0.5, 0, 0.5], ["Pd", "4v", 0.5, 0.2494, 0.2518], ["Au", "1f", 0.5, 0.5, 0], ["Au", "2q", 0, 0, 0.3336], ["Au", "2r", 0, 0.5, 0.1745]], "relaxed_in": "r²SCAN", "starting_structure": "a calculated one from the Alexandria database"}, "ground_state": {"method": "r²SCAN", "program": "our DFT code", "energy_above_hull_meV_per_atom": 0, "magnetic_order": "none"}, "notes_on_the_results": {"notes": ["Within 1.5 eV of the Fermi level the density of states, per eV and atom and averaged over about 0.1 eV, is highest (2.11) at the lower end of that range. Within 1.5 eV of the Fermi level it is lowest (0.25) at +0.60 eV."]}, "run_times": {"this_property": ["Our DFT code, r²SCAN single point with density of states, 2 runs (12 atoms, 224 k-points, 1,260-point k-mesh for the density of states): 36 to 43 s each on 16 vCPUs (AMD EPYC).", "Of these, the runs added for the analysis of the shells (methods run: r²SCAN) used 11 vCPU-minutes.", "Of these, the runs added for the analysis of the Fermi level (methods run: r²SCAN) used 9.6 vCPU-minutes.", "A calculation may also rest on runs that weren't added for it."]}}